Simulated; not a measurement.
{"formula": "V5Cr4Pd", "space_group": "P4/mmm", "property": "magnetic moments under pressure", "method": {"name": "r²SCAN, from cells of slightly less and more volume with the shape and atoms relaxed, at 0 K", "program": "dft", "known_error": "In our tests of r²SCAN on three strongly magnetic metals, the net moment's fall with pressure was within 12% of the measured one in two of them, but three times too small in YFe₂, and in 29 crystals whose d ln m/d ln V was 1 or more, another meta-GGA found no magnetic order in half, and typically differed by a factor of two in the rest."}, "notes": ["r²SCAN can give V, Cr or Mn moments that are too large, or that the real metal lacks, and may then make it far too soft. In one test, on ten metals in which a third or more of the atoms were of those elements and had at least 1 μB, three bulk moduli were 24 to 43% below the measured ones, and the rest within 18%.", "The remaining notes are on the crystal's structure and ground state.", "r²SCAN puts the magnetic metals Cr, Fe and Co too low in energy beside many of their compounds, so one that has been made can seem unstable, most of all where that element is among its competing phases.", "r²SCAN can give a metal moments that are too large, or that the real one lacks, and can choose the wrong order."], "values": {"log_moment_slope_with_log_volume": 4.05, "hydrostatic_bulk_modulus_GPa": 137}, "structure": {"cell": {"a": 2.961, "c": 14.951}, "sites": [["V", "1a", 0, 0, 0], ["V", "2g", 0, 0, 0.1963], ["V", "2g", 0, 0, 0.3873], ["Cr", "2h", 0.5, 0.5, 0.0981], ["Cr", "2h", 0.5, 0.5, 0.2952], ["Pd", "1d", 0.5, 0.5, 0.5]], "relaxed_in": "r²SCAN", "starting_structure": "a calculated one from the Alexandria database"}, "ground_state": {"method": "r²SCAN", "program": "dft", "energy_above_hull_meV_per_atom": 52, "magnetic_order": "ferrimagnetic"}, "notes_on_the_results": {"notes": ["With 2% less and more volume (steps of 0.02 in ln V), and the shape and atoms relaxed, in the same magnetic order, the pressure changes by +2.88 and −2.62 GPa, which is a bulk modulus of 137 GPa. Each 1% of volume changes a by 0.35% and c by 0.31%.", "The integral of the spin density's size, which is 1.39 μB per atom, changes by −8.42% when squeezed and by +7.80% when stretched, so d ln m/d ln V is 4.05. The net moment changes by +0.006 and +0.006 μB per formula unit."]}, "run_times": {"this_property": ["r²SCAN relaxation in a fixed cell, 5 runs (10 atoms, 676 k-points, spin-polarised): from 20 s (1 step) to 36 s (4 steps) on 16 vCPUs (Intel Xeon), summing to 2.4 min."]}}